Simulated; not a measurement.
{"formula": "Cu2ZnSnS4", "space_group": "I-42m", "property": "point defect", "of": {"defect": "S vacancy"}, "method": {"name": "r²SCAN supercell at one k-point, searched from several starting structures in PBEsol, corrected for its size, and set against HSE06's band edges", "program": "VASP 6.6.1, with our DFT code for the band edges and the permittivity, and pydefect 0.10.1 for the correction", "known_error": "Seven anion vacancies' levels were 0.6 eV from measured ones on average; formation energies were 0.5 eV off for Schottky and Frenkel pairs, nearly all in halides, and a like calculation of neutral oxygen vacancies was 0.8 eV off."}, "notes": ["The remaining notes are on the crystal's structure and ground state.", "r²SCAN puts Cu's and Ag's filled d levels too high, so such a compound's gap is typically 0.6 to 1.1 eV too narrow, and can close."], "caution": "Some of these results are doubtful; see the notes after them.", "values": {"host_band_gap_eV": 1.16, "stable_charges": [0], "transition_levels": [], "formation_energy_with_fermi_level_at_valence_band_top_eV": {"0": 1.18, "-1": 2.94}, "formation_energy_with_fermi_level_in_mid_gap_eV": 1.18, "growth_for_these_energies": {"favours_the_defect": "most", "chemical_potentials_from_elements_at_0_K_eV": {"S": -0.84}, "in_equilibrium_with": ["the phases into which the crystal would decompose, in its place", "elemental Cu", "solid SnS from the Materials Project", "solid ZnS from the Materials Project"]}, "opposite_growth": {"chemical_potentials_from_elements_at_0_K_eV": {"S": -0.51}, "in_equilibrium_with": ["the phases into which the crystal would decompose, in its place", "solid ZnS from the Materials Project", "solid Cu₃SnS₄ from Alexandria", "solid Sn₂S₃ from the Materials Project"], "adds_to_formation_energy_eV": 0.33}}, "structure": {"cell": {"a": 5.404, "c": 10.855}, "sites": [["Cu", "4d", 0, 0.5, 0.25], ["Zn", "2a", 0, 0, 0], ["Sn", "2b", 0, 0, 0.5], ["S", "8i", 0.2424, 0.2424, 0.1328]], "relaxed_in": "r²SCAN", "starting_structure": "a calculated one from the Materials Project"}, "ground_state": {"method": "r²SCAN", "program": "our DFT code", "energy_above_hull_meV_per_atom": 5, "magnetic_order": "none"}, "notes_on_the_results": {"notes": ["Charges from +2 to −2 were calculated, in a supercell of 48 atoms whose images lie 10.1 Å apart. There, at one mean-value k-point, away from Γ, VASP relaxed twelve defect structures with PBEsol, and then, with r²SCAN, the best at each charge that the defect held. A relaxation stops, often at its first step in the second functional, once it is predicted to gain under 4 meV more in the first or 8 meV in the second, and that gain is counted. One that runs out of steps may have up to 50 meV left. The size correction (after Kumagai and Oba) uses a static permittivity of 10.5 to 11.2 by axis, from our DFT code's perturbation theory with r²SCAN. That functional gives this crystal a direct gap of only 0.33 eV, so the permittivity is a rough one, from a coarse k-mesh that avoids the points of high symmetry.", "Aligned by the mean electrostatic potential, HSE06's valence-band top lies 0.68 eV below r²SCAN's, and its conduction-band bottom 0.12 eV above r²SCAN's, whose gap is 0.35 eV with the supercell's settings. These values leave out spin–orbit coupling, which hardly changes the ground state's gap. Unless it is said below, a deep level stays put while those edges move, so its depth changes by that edge's shift.", "The defect is neutral at every Fermi level, with no level in the gap.", "At a charge of 0, its 2 nearest Cu (at first 2.30 Å away) move about 0.55 Å outwards, its nearest Zn (at first 2.35 Å away) moves about 0.5 Å outwards, and its nearest Sn (at first 2.44 Å away) moves about 0.55 Å inwards.", "These energies put the crystal 5 meV per atom above its competing phases of other formulas, which is within the functional's error, so it is taken as level with them, which narrows the chemical potentials' range or fixes them.", "With the Fermi level at the valence-band top, the formation energy is 4.55 eV at a charge of −2. By these runs that charge is never stable, and in a larger cell the defect may not keep it.", "At a charge of −1, where it isn't stable, the last carriers may be the band's own, which only so small a cell holds near the defect.", "Another form of this crystal is 3 meV per atom lower, so this one may be unstable to a distortion that this supercell can't hold."]}, "run_times": {"this_property": ["Our DFT code, HSE06 single point with band energies (8 atoms, 5×5×5 k-mesh, bands at 1 k-point): 46 s on 16 vCPUs (AMD EPYC).", "Our DFT code, r²SCAN single point with band energies (8 atoms, 147 k-points, bands at 4 k-points): 7 s on 4 vCPUs (AMD EPYC).", "Our DFT code, r²SCAN DFPT permittivity and Born charges with their ground state (8 atoms, 75 k-points): 5.6 min on 4 vCPUs (AMD EPYC).", "Our DFT code, r²SCAN DFPT Γ-point phonons with their ground state (8 atoms, 75 k-points): 5.6 min on 16 vCPUs (AMD EPYC).", "pydefect, finite-size charge corrections, 11 runs: 2 to 4 s each on 4 vCPUs, summing to 35 s.", "Its runs, timed or not, include those on the perfect crystal, and any on an element, but not those behind its hull of competing phases."]}}